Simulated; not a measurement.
{"formula": "Sr8P5Te", "space_group": "I-4", "property": "electric field gradients and quadrupole couplings", "method": {"name": "r²SCAN+rVV10", "program": "dft", "known_error": "In our tests on 74 crystals, 83 quadrupole couplings of various elements lay typically 10% from the measured ones, and within 25% four times in five, though small ones can be far off."}, "notes": ["The gradients are for atoms at rest. Vzz is the tensor's principal value of largest size. A coupling is the size of eQVzz/h, for the isotope's tabulated quadrupole moment Q (Stone, IAEA, INDC(NDS)-0833, 2021). A site's number counts its element's sites in the structure's order.", "Spin–orbit coupling is left out, which can move the gradients at and beside Te. In our tests it moved some heavy elements' by next to nothing, and Bi's in Bi₂Se₃ by over half."], "caution": "Some of these results are doubtful; see the notes after them.", "structure": {"cell": {"a": 9.361, "c": 9.281}, "sites": [["Sr", "8g", 0.0673, 0.3131, 0.9369], ["Sr", "8g", 0.0738, 0.1687, 0.3093], ["P", "2a", 0, 0, 0], ["P", "8g", 0.128, 0.2483, 0.623], ["Te", "2c", 0, 0.5, 0.25]], "relaxed_in": "r²SCAN+rVV10", "starting_structure": "a guess, made by putting other elements into another crystal's structure, and relaxing or resizing it with learned potentials"}, "values": {"sites": {"Sr1": {"Vzz_1e21_V_per_m2": -1.42, "asymmetry": 0.72, "Vzz_axis": "at 58° to its shortest bond (to P)", "isotope": "87Sr", "quadrupole_coupling_size_MHz": 10.5, "highest_NQR_line_MHz": 1.67}, "Sr2": {"Vzz_1e21_V_per_m2": 3.41, "asymmetry": 1.0, "isotope": "87Sr", "quadrupole_coupling_size_MHz": 25.1, "highest_NQR_line_MHz": 3.83}, "P1": {"Vzz_1e21_V_per_m2": 2.43, "asymmetry": 0.0}, "P2": {"Vzz_1e21_V_per_m2": 2.01, "asymmetry": 0.39}, "Te": {"Vzz_1e21_V_per_m2": 4.96, "asymmetry": 0.0}}}, "ground_state": {"method": "r²SCAN+rVV10", "program": "dft", "energy_above_hull_meV_per_atom": 16, "magnetic_order": "none"}, "notes_on_the_results": {"notes": ["At P1, P2 and Te, a coarser mesh of k-points may change the gradient by up to a quarter, or by 0.04 × 10²¹ V/m² where it is small.", "Where the asymmetry is near 1, Vzz's sign and axis say little.", "The remaining notes are on the crystal's structure and ground state.", "The ground state's Fermi level lies about 0.3 eV below a gap of about 2.0 eV, with 1 hole between them for every 14 atoms."]}, "run_times": {"this_property": ["r²SCAN+rVV10 single point with electric field gradients, 2 runs (14 atoms): 20 s (6×6×6 k-mesh) and 27 s (500 k-points) on 16 vCPUs (AMD EPYC)."]}}